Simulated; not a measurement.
{"formula": "La3Ni2In3", "space_group": "P-62m", "property": "plasma frequency and Fermi velocity", "method": {"name": "r²SCAN", "program": "The DFT code and BoltzTraP2 26.3.1", "known_error": "In our tests on 28 metals, its plasma frequencies missed the measured ones by 13% in the median and were mostly too high, most of all in the magnets Fe and FeSn, at 1.7 and 2.6 times the measured."}, "notes": ["BoltzTraP2 interpolated the bands from 247 irreducible k-points. The sums over the Fermi surface are at 300 K, without spin–orbit coupling. The plasma frequency is Drude's, unscreened. All electrons are taken to have one mean free path λ, which isn't calculated. Correlations that make electrons heavier are left out."], "caution": "The crystal's structure or ground state is in some doubt; see the notes after the results.", "structure": {"cell": {"a": 7.733, "c": 3.873}, "sites": [["La", "3f", 0.4211, 0, 0], ["Ni", "2d", "1/3", "2/3", 0.5], ["In", "3g", 0.7678, 0, 0.5]], "relaxed_in": "r²SCAN", "starting_structure": "a guess, made by putting other elements into a known structure and scaling its cell"}, "values": {"plasma_frequency_eV": 3.29, "rms_fermi_velocity_1e5_m_per_s": 3.74, "resistivity_times_mean_free_path_1e-16_ohm_m2": 18.3, "lowest_plasma_frequency_eV": 2.79, "highest_plasma_frequency_eV": 4.11, "resistivity_times_mean_free_path_along_best_axis_1e-16_ohm_m2": 11.3, "resistivity_times_mean_free_path_along_worst_axis_1e-16_ohm_m2": 26.4}, "ground_state": {"method": "r²SCAN", "program": "dft", "energy_above_hull_meV_per_atom": 96, "magnetic_order": "none"}, "notes_on_the_results": {"notes": ["The plasma frequency is 2.79 eV in the ab plane and 4.11 along c, with a root mean square of 3.29. On their own k-mesh, these sums have 0.74 states per eV and atom at the Fermi level.", "The resistivity times λ is 26.4 × 10⁻¹⁶ Ω m² in the ab plane and 11.3 along c, with a harmonic mean of 18.3.", "The remaining notes are on the crystal's structure and ground state.", "Another structure of this formula, one from OQMD in space group C2/m, lies 73 meV per atom below the crystal."]}, "run_times": {"this_property": ["r²SCAN single point with band energies, 2 runs (8 atoms, 250 k-points): 32 s (bands at 49 k-points) and 42 s (bands at 108 k-points) on 4 vCPUs (Intel Xeon).", "r²SCAN single point with band energies, 3 runs (8 atoms, 250 k-points): from 17 s (bands at 320 k-points) to 21 s (bands at 247 k-points) on 16 vCPUs, summing to 58 s.", "BoltzTraP2, band interpolation and Boltzmann transport, 3 runs (8 atoms): from 3 s (8 bands, 49 irreducible k-points) to 4 s (8 bands, 247 irreducible k-points) on 4 vCPUs (AMD EPYC), summing to 10 s.", "Together these used 21 vCPU-minutes."]}}